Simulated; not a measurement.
{"formula": "MgCo4Ga11", "space_group": "P2/m", "property": "Bader charges", "method": {"name": "r²SCAN, with Bader's analysis of the density", "program": "our DFT code", "known_error": "In our tests on over 100 crystals, our DFT code's and VASP's mean charges of an element differed by 0.01 e in the median, and by about 0.3 e at most, in perchlorates, where our DFT code's match a calculation with all the electrons."}, "notes": ["Sites are numbered by element in the order of the structure's list, and are given only where an element's atoms differ by 0.05 e or more.", "A Bader charge is not an oxidation state: in a salt it's usually smaller, and in an alloy it also counts how the atoms share the space.", "Our own script averages the atoms' charges, and gives any maximum of the density on a bond between two like atoms of a non-metal or metalloid to those atoms.", "Electrons between the atoms, as in an electride, count as an atom's unless the density has a maximum there.", "The remaining notes are on the crystal's structure and ground state.", "r²SCAN puts the magnetic metals Cr, Fe and Co too low in energy beside many of their compounds, so one that has been made can seem unstable, most of all where that element is among its competing phases."], "values": {"mean_charges_e": {"Mg": 1.56, "Co": -0.69, "Ga": 0.11}, "charges_of_unlike_sites_e": {"Co1": -0.8, "Co2": -0.57, "Ga1": 0.09, "Ga2": 0.2, "Ga3": 0.21, "Ga4": 0.07, "Ga5": 0.1}, "mean_basin_volumes_Å3": {"Mg": 6.0, "Co": 13.8, "Ga": 16.8}}, "structure": {"cell": {"a": 6.199, "b": 6.222, "c": 6.393, "beta": 91.45}, "sites": [["Mg", "1a", 0, 0, 0], ["Co", "2m", 0.1614, 0, 0.6429], ["Co", "2n", 0.3451, 0.5, 0.1555], ["Ga", "1b", 0, 0.5, 0], ["Ga", "1g", 0.5, 0, 0.5], ["Ga", "1h", 0.5, 0.5, 0.5], ["Ga", "4o", 0.1453, 0.244, 0.3469], ["Ga", "4o", 0.3484, 0.2559, 0.8464]], "relaxed_in": "r²SCAN", "starting_structure": "a guess, made by putting other elements into another crystal's structure, and relaxing or resizing it with learned potentials"}, "ground_state": {"method": "r²SCAN", "program": "our DFT code", "energy_above_hull_meV_per_atom": 8, "magnetic_order": "none"}, "run_times": {"this_property": ["Our DFT code, r²SCAN single point with Bader charges (16 atoms, 360 k-points): 44 s on 16 vCPUs (AMD EPYC)."]}}